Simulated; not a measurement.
{"formula": "Ba3Cu2", "space_group": "P4/mbm", "property": "optical response and colour of a metal", "method": {"name": "r²SCAN", "program": "dft", "known_error": "In our tests on 21 metals, its reflectance near 633 nm missed the measured one by 4 percentage points in the median, but by 19 to 28 in copper, TiN and AuAl₂, and in an earlier test by 38 in VN."}, "notes": ["The spectrum is that of independent particles, without local fields or spin–orbit coupling. The free electrons' damping isn't calculated, but taken as 0.1 eV. The transitions between bands are smeared by 0.1 eV, and their lifetimes, which would smooth peaks and dips, are left out.", "A reflectance is a flat surface's at normal incidence, and the colour is that of its mirror reflection in daylight. They and ε are means over polarisations. The film is free-standing and has that mean ε, and the sunlight is AM1.5G. The sphere is far smaller than the wavelength, and a value for a range is a mean over photon energy. The dip is the lowest clear local minimum from 390 to 750 nm, and its place is only rough.", "r²SCAN puts the filled d bands of Cu too high, so any transitions from them begin too low, in a true metal by some tenths of an eV.", "The lowest plasmon is taken as the first energy at which ε₁ rises through zero with an ε₂ under 2, or under 5 if that zero is sharp. The strongest peak of energy loss can lie far higher."], "values": {"unscreened_plasma_energy_of_free_electrons_eV": 2.17, "least_unscreened_plasma_energy_over_polarisations_eV": 2.03, "polarisation_of_plasmon_and_onset": "along c", "lowest_plasmon_eV": 2.84, "interband_onset_eV": null, "width_of_clear_window_above_plasmon_eV": 0.0, "reflectance_percent": {"450 nm": 45, "550 nm": 56, "633 nm": 57, "650 nm": 58}, "permittivity_at_633_nm": {"ε1": -5.0, "ε2": 11}, "dip_in_reflectance": {"wavelength_nm": 420, "reflectance_percent": 42}, "interband_ε2": {"0.5 eV": 73, "0.75 eV": 45, "1 eV": 29, "1.25 eV": 22, "1.5 eV": 17, "2 eV": 11, "3 eV": 6.2, "5 eV": 2.5}, "plasmonic_quality_−ε1/ε2_at_633_nm": 0.46, "colour_CIELAB": {"L*": 79, "a*": -6, "b*": 10, "C*": 11}, "sunlight_absorbed_by_an_opaque_piece_percent": 41, "daylight_through_a_10_nm_film_percent": 39, "width_of_hyperbolic_range_eV": 0.0, "absorption_of_a_small_sphere_in_water_um2_per_um3": {"400 to 700 nm": 33, "700 to 1350 nm": 7.2}, "mean_interband_ε2_from_800_to_2500_nm": 34}, "structure": {"cell": {"a": 8.639, "c": 4.894}, "sites": [["Ba", "2a", 0, 0, 0], ["Ba", "4h", 0.1665, 0.6665, 0.5], ["Cu", "4g", 0.3998, 0.8998, 0]], "relaxed_in": "r²SCAN", "starting_structure": "a calculated one from the Open Quantum Materials Database"}, "ground_state": {"method": "r²SCAN", "program": "dft", "energy_above_hull_meV_per_atom": 82, "magnetic_order": "none"}, "notes_on_the_results": {"notes": ["The free electrons' plasma energy is 2.17 eV (2.0 across c and 2.4 along c). The plasmon is given for light polarised along c, where the crystal conducts best. That polarisation's ε₁ first rises through zero at 0.21 eV, but with an ε₂ of 159 that is too damped to count as a plasmon. The lowest zero that is sharp, or has little loss, is the plasmon at 2.84 eV. By axis, the lowest plasmons are: 7.31 eV (a zero at 0.24 eV is too damped) across c and 2.84 eV (a zero at 0.21 eV is too damped) along c.", "For light polarised along c, the ε₂ of the transitions between bands is already over 1 at 0.3 eV, the lowest energy that is looked at, so no onset is given. It is over 1 at the plasmon, so no clear window, in which it would stay under 1, opens there.", "At 633 nm, depending on the polarisation, it reflects 54% across c and 63% along c, a contrast of 10 points by the unrounded values.", "Between 0.5 and 5 eV, a small sphere of it in water absorbs with its most prominent peak at 4.62 eV, where its cross-section for each volume is 135 μm² per μm³ and ε is −2.1 + 2.4i for the polarisation that absorbs most. The sphere's plasmon needs ε₁ near −3.5 and a small ε₂.", "From 7.31 eV to 8 eV, the highest that is looked at, ε₁ is negative for one polarisation and positive for another, and that is the widest of several such stretches. But to count as hyperbolic it has to be larger in size than ε₂ in both, and no such range is 0.05 eV wide. Within that stretch it comes nearest at 7.65 eV, where ε is 0.14 + 0.98i across c and −0.19 + 1.3i along c.", "The remaining notes are on the crystal's structure and ground state.", "Another structure of this formula, one built by analogy with a form of Ba₃Ag₂, in space group R-3, lies 11 meV per atom below the crystal."]}, "run_times": {"this_property": ["r²SCAN single point with independent-particle optics (10 atoms, 160 k-points, 80-point k-mesh for the optics, 197 bands, k·p interpolation between the k-points): 2.1 min on 4 vCPUs (Intel Xeon)."]}}